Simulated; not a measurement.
{"material": "Zr₃Ga₂ on Si(001)", "family": "metallic compounds on silicon and germanium", "design": {"semiconductor": "Si", "face": "(001)", "contact": "Zr3Ga2"}, "name": "Zr₃Ga₂ on Si(001)", "semiconductor": "Si", "semiconductor_face": "(001)", "contact": "Zr3Ga2", "contact_structure": "relaxed from COD 1522710", "contact_space_group": "P4/mbm", "spin": "none, so any magnetic order is left out", "terminating_element": null, "segregated_element": null, "method": "Periodic cells of alternating semiconductor and contact, each with two interfaces and its own orientation of the contact, which takes the strain. The learned potential PET-MAD chose each cell's endings and arrangement. Our DFT code then relaxed all but the semiconductor's middle in r²SCAN (PAW, 480 eV). A barrier joins r²SCAN's Fermi level to the bulk's HSE06 band edges through the electrostatic potential in that middle, with spin–orbit coupling in the valence edge. It and the interface energy are means of the cell's two interfaces. The interface energy is against the bulk semiconductor and the strained contact, whose strain energy is the learned potential's, at the chemical potentials given, which are in the middle of any range that is left free, and against the pure element for any added atoms. That with no reservoir has each cell at the potentials that favour it least, of those that the two crystals allow. A relaxation has settled once its forces are under 0.12 eV/Å and the next step promises under 0.03 eV, or once they are under 0.35 eV/Å and two steps have gained under 0.03 eV.", "check_against_measurements": {"summary": "This method failed its comparison with measurements on such contacts. Against published barriers of 12 compound contacts on Si and Ge, half of them sputtered nitrides and most with one reading, it was 0.30 eV off (root mean square). The difference between two contacts was 0.36 eV off, which is worse than the 0.26 eV of predicting none, and had the right sign in only 7 of 18 pairs that differ by 0.2 eV or more. Three of the nitrides, including the worst miss, had an amorphous layer at the interface, which the calculation lacks, but it fails without them too. SiGe and interface energies are unchecked. So these values are this method's, and aren't known to be a real contact's.", "properties": {}}, "notes": ["every interface is clean and at 0 K; the search lets the outer 3 to 4 Å of each crystal mix, which for a reactive metal can take up most or all of the contact, as that may be only 11 Å thick", "the search is short and can miss the lowest arrangement, and the barriers have no image lowering or band bending", "the k-mesh is shifted to leave out the zone's centre, so states at a band's very edge aren't sampled; a negative barrier means that the Fermi level lies in the band, and its size is rough", "VASP supplied the band edges' small steps from the k-mesh to the true extrema, and the spin–orbit shift"], "caution": "Some of these results are doubtful; see the notes after them.", "electron_barrier_eV": 0.12, "hole_barrier_eV": 1.0, "hse06_band_gap_eV": 1.12, "interface_energy_J_per_m2": -0.43, "interface_energy_with_no_reservoir_J_per_m2": 0.06, "values_are": "means over the cells", "cells_without_a_result": 0, "barrier_standard_error_eV": 0.14, "barrier_standard_error_is": "from the 0.14 eV by which such a contact's cells usually scatter", "chemical_potentials_against_the_elements_eV": {"Si": 0.0, "Zr": -0.52, "Ga": -0.78}, "cells": [{"contact_face": "(100)", "contact_strains_percent": [4.9, 3.8], "area_angstrom2": 59.2, "formula": "Ga10Si74Zr22", "electron_barrier_eV": 0.12, "hole_barrier_eV": 1.0, "interface_energy_J_per_m2": -0.43, "k_mesh": [4, 4, 1], "largest_force_eV_per_angstrom": 0.05, "relaxation_settled": true, "thickest_mixed_layer_angstrom": 1.6, "contact_atoms": 32, "contact_atoms_over_3.6_angstrom_from_the_semiconductors": 12, "structure_from_the_learned_potential": {"lattice_angstrom": [[7.693, 0.0, 0.0], [0.0, 7.693, 0.0], [-2.641, 1.906, 35.815]], "species": ["Ga", "Ga", "Zr", "Zr", "Si", "Ga", "Zr", "Zr", "Zr", "Zr", "Si", "Si", "Si", "Si", "Si", "Si", "Si", "Si", "Si", "Si", "Si", "Si", "Si", "Si", "Si", "Si", "Si", "Si", "Si", "Si", "Si", "Si", "Si", "Si", "Si", "Si", "Si", "Si", "Si", "Si", "Si", "Si", "Si", "Si", "Si", "Si", "Si", "Si", "Si", "Si", "Si", "Si", "Si", "Si", "Si", "Si", "Si", "Si", "Si", "Si", "Si", "Si", "Si", "Si", "Si", "Si", "Si", "Si", "Si", "Si", "Si", "Si", "Si", "Si", "Si", "Si", "Si", "Si", "Si", "Si", "Si", "Si", "Zr", "Zr", "Zr", "Zr", "Ga", "Si", "Zr", "Zr", "Ga", "Ga", "Zr", "Zr", "Zr", "Zr", "Ga", "Ga", "Zr", "Zr", "Ga", "Ga", "Zr", "Zr", "Zr", "Zr"], "cartesian_positions_angstrom": [[6.114, 7.696, -15.217], [6.121, 3.849, -15.202], [3.308, 7.696, -14.344], [3.266, 3.851, -14.339], [0.466, 3.85, -13.706], [0.476, 7.695, -13.718], [5.774, 1.94, -13.008], [5.775, 5.761, -13.008], [1.847, 1.956, -12.179], [1.847, 5.742, -12.178], [3.949, 7.697, -11.733], [3.963, 3.85, -11.726], [7.384, 3.85, -11.486], [7.373, 7.696, -11.468], [3.967, 1.923, -10.281], [3.968, 5.777, -10.282], [7.624, 1.923, -10.126], [7.624, 5.775, -10.125], [1.984, 5.767, -8.915], [1.983, 1.926, -8.915], [5.741, 1.932, -8.749], [5.741, 5.771, -8.748], [1.94, 7.693, -7.545], [1.939, 3.846, -7.54], [5.761, 7.697, -7.425], [5.756, 3.85, -7.418], [3.821, 3.847, -6.109], [3.824, 0.001, -6.114], [0.025, 3.847, -6.129], [0.028, 0.001, -6.131], [3.846, 5.77, -4.76], [3.846, 1.923, -4.76], [0.0, 5.77, -4.76], [0.0, 1.923, -4.76], [5.77, 1.923, -3.4], [5.77, 5.77, -3.4], [1.923, 1.923, -3.4], [1.923, 5.77, -3.4], [5.77, 3.846, -2.04], [5.77, 7.693, -2.04], [1.923, 3.846, -2.04], [1.923, 7.693, -2.04], [0.0, 0.0, -0.68], [0.0, 3.846, -0.68], [3.846, 0.0, -0.68], [3.846, 3.846, -0.68], [0.0, 1.923, 0.68], [0.0, 5.77, 0.68], [3.846, 1.923, 0.68], [3.846, 5.77, 0.68], [1.923, 5.77, 2.04], [1.923, 1.923, 2.04], [5.77, 5.77, 2.04], [5.77, 1.923, 2.04], [1.923, 7.693, 3.4], [1.923, 3.846, 3.4], [5.77, 7.693, 3.4], [5.77, 3.846, 3.4], [3.846, 3.846, 4.76], [3.846, 0.0, 4.76], [0.0, 3.846, 4.76], [0.0, 0.0, 4.76], [3.819, 5.769, 6.13], [3.817, 1.923, 6.132], [7.718, 5.77, 6.109], [7.716, 1.923, 6.114], [5.782, 5.764, 7.415], [5.778, 1.917, 7.422], [1.906, 5.765, 7.542], [1.905, 1.918, 7.548], [5.799, 7.682, 8.744], [5.799, 3.844, 8.744], [1.863, 3.844, 8.918], [1.863, 7.684, 8.918], [3.917, 7.689, 10.124], [3.918, 3.838, 10.124], [7.568, 3.832, 10.279], [7.567, 7.686, 10.279], [4.163, 1.916, 11.462], [4.149, 5.762, 11.483], [7.573, 5.759, 11.724], [7.588, 1.912, 11.731], [1.993, 7.651, 12.175], [1.994, 3.867, 12.175], [5.762, 7.669, 13.001], [5.761, 3.846, 13.001], [3.371, 1.91, 13.714], [3.377, 5.758, 13.704], [0.58, 5.758, 14.336], [0.535, 1.912, 14.342], [5.425, 5.756, 15.197], [5.432, 1.909, 15.211], [3.111, 7.654, 15.654], [3.112, 3.858, 15.652], [6.974, 7.67, 16.627], [6.974, 3.835, 16.627], [1.549, 1.912, 17.029], [1.546, 5.758, 17.037], [4.453, 1.911, 17.905], [4.453, 5.757, 17.905], [7.355, 1.908, 18.783], [7.357, 5.754, 18.774], [1.932, 7.67, 19.182], [1.932, 3.836, 19.182], [5.79, 7.65, 20.16], [5.79, 3.856, 20.16]]}, "structure_relaxed_in_r2scan": {"lattice_angstrom": [[7.693, 0.0, 0.0], [0.0, 7.693, 0.0], [-2.658, 1.907, 35.837]], "species": ["Ga", "Ga", "Zr", "Zr", "Si", "Ga", "Zr", "Zr", "Zr", "Zr", "Si", "Si", "Si", "Si", "Si", "Si", "Si", "Si", "Si", "Si", "Si", "Si", "Si", "Si", "Si", "Si", "Si", "Si", "Si", "Si", "Si", "Si", "Si", "Si", "Si", "Si", "Si", "Si", "Si", "Si", "Si", "Si", "Si", "Si", "Si", "Si", "Si", "Si", "Si", "Si", "Si", "Si", "Si", "Si", "Si", "Si", "Si", "Si", "Si", "Si", "Si", "Si", "Si", "Si", "Si", "Si", "Si", "Si", "Si", "Si", "Si", "Si", "Si", "Si", "Si", "Si", "Si", "Si", "Si", "Si", "Si", "Si", "Zr", "Zr", "Zr", "Zr", "Ga", "Si", "Zr", "Zr", "Ga", "Ga", "Zr", "Zr", "Zr", "Zr", "Ga", "Ga", "Zr", "Zr", "Ga", "Ga", "Zr", "Zr", "Zr", "Zr"], "cartesian_positions_angstrom": [[6.118, 7.695, -15.225], [6.126, 3.849, -15.216], [3.311, 7.695, -14.345], [3.261, 3.849, -14.347], [0.508, 3.849, -13.746], [0.513, 7.695, -13.75], [5.782, 1.936, -13.039], [5.782, 5.762, -13.039], [1.844, 1.959, -12.189], [1.843, 5.738, -12.189], [3.964, 7.695, -11.741], [3.975, 3.849, -11.734], [7.395, 3.848, -11.529], [7.383, 7.695, -11.511], [3.987, 1.923, -10.29], [3.987, 5.774, -10.29], [7.597, 1.917, -10.131], [7.597, 5.78, -10.131], [1.973, 5.767, -8.944], [1.973, 1.928, -8.944], [5.734, 1.93, -8.743], [5.734, 5.767, -8.743], [1.932, 7.694, -7.565], [1.933, 3.847, -7.56], [5.759, 7.695, -7.417], [5.755, 3.848, -7.408], [3.812, 3.847, -6.115], [3.814, 0.0, -6.12], [0.03, 3.847, -6.13], [0.03, 0.0, -6.132], [3.846, 5.77, -4.76], [3.846, 1.923, -4.76], [0.0, 5.77, -4.76], [0.0, 1.923, -4.76], [5.77, 1.923, -3.4], [5.77, 5.77, -3.4], [1.923, 1.923, -3.4], [1.923, 5.77, -3.4], [5.77, 3.846, -2.04], [5.77, 7.693, -2.04], [1.923, 3.846, -2.04], [1.923, 7.693, -2.04], [0.0, 0.0, -0.68], [0.0, 3.846, -0.68], [3.846, 0.0, -0.68], [3.846, 3.846, -0.68], [0.0, 1.923, 0.68], [0.0, 5.77, 0.68], [3.846, 1.923, 0.68], [3.846, 5.77, 0.68], [1.923, 5.77, 2.04], [1.923, 1.923, 2.04], [5.77, 5.77, 2.04], [5.77, 1.923, 2.04], [1.923, 7.693, 3.4], [1.923, 3.846, 3.4], [5.77, 7.693, 3.4], [5.77, 3.846, 3.4], [3.846, 3.846, 4.76], [3.846, 0.0, 4.76], [0.0, 3.846, 4.76], [0.0, 0.0, 4.76], [3.816, 5.769, 6.13], [3.816, 1.922, 6.132], [7.728, 5.769, 6.114], [7.726, 1.923, 6.12], [5.784, 5.765, 7.407], [5.781, 1.918, 7.416], [1.914, 5.765, 7.562], [1.914, 1.919, 7.567], [5.807, 7.682, 8.742], [5.807, 3.846, 8.742], [1.874, 3.845, 8.946], [1.874, 7.685, 8.946], [3.944, 7.694, 10.13], [3.944, 3.832, 10.13], [7.552, 3.836, 10.29], [7.552, 7.686, 10.29], [4.159, 1.916, 11.509], [4.147, 5.762, 11.527], [7.566, 5.761, 11.733], [7.577, 1.914, 11.74], [2.005, 7.65, 12.186], [2.005, 3.87, 12.186], [5.76, 7.672, 13.035], [5.76, 3.846, 13.034], [3.336, 1.913, 13.747], [3.342, 5.759, 13.743], [0.59, 5.759, 14.343], [0.54, 1.912, 14.342], [5.418, 5.758, 15.212], [5.425, 1.912, 15.221], [3.104, 7.646, 15.698], [3.103, 3.87, 15.698], [6.942, 7.685, 16.673], [6.942, 3.83, 16.673], [1.517, 1.91, 17.01], [1.493, 5.757, 17.029], [4.444, 1.91, 17.916], [4.444, 5.757, 17.916], [7.371, 1.91, 18.822], [7.396, 5.757, 18.803], [1.946, 7.685, 19.159], [1.946, 3.829, 19.159], [5.786, 7.645, 20.135], [5.786, 3.868, 20.135]]}}], "notes_on_the_results": {"notes": ["in its cell the two crystals have mixed, so the interface isn't abrupt: the barrier there is that of the mixed layer found, and not of the contact's own crystal and face, and the interface energy includes the heat of that reaction, as far as this thin cell and short search let it go", "the search could add or remove atoms at the chemical potentials given, as if from a reservoir, and the interface energy includes what that gained; had the two crystals been their only source, with pure elements left over, the same cells would give 0.06 J/m², or less if those elements reacted in turn"]}, "run_times": ["structure search with the learned potential PET-MAD, 3 runs (106 to 109 atoms): 394 to 515 s each on 16 vCPUs (AMD EPYC, Intel Xeon).", "r²SCAN relaxation in our DFT code (106 atoms): 55 s on 16 vCPUs (AMD EPYC).", "r²SCAN single point in our DFT code (106 atoms): 162 s on 16 vCPUs (AMD EPYC)."]}